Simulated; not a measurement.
{"formula": "SrSb", "space_group": "P-62m", "property": "relaxed structure and formation energy", "method": {"name": "r²SCAN+rVV10", "program": "dft", "known_error": "On compounds with a large volume per atom in our tests, it missed measured formation enthalpies by 0.06 eV per atom and volumes by 1.7% on average. Its competing phases and elements may have used one too. Put on one zero, their energies agreed within 0.13 meV per atom in nine of ten, but about one magnetic run in fifty ended in another state."}, "notes": ["A learned potential took the relaxation's first steps, and DFT finished it. No distortion of lower symmetry was looked for, except any that an order of spins or orbitals brings, so the crystal may be unstable against one.", "The values with spin–orbit coupling rest on a further run, with no atom moved. All the others leave it out.", "The hull is built from a list of measured and predicted phases of these elements, in the same method. Most of those were relaxed by a learned potential and then loosely by DFT, which in a few left the potential's cell as it was.", "A label such as Sr1 counts that element's sites, in the structure's order.", "Our list of phases has no other structure of this formula, so none was compared."], "caution": "Some of these results are doubtful; see the notes after them.", "structure": {"cell": {"a": 8.823, "c": 6.603}, "sites": [["Sr", "3f", 0.3182, 0, 0], ["Sr", "3g", 0.6519, 0, 0.5], ["Sb", "2e", 0, 0, 0.2812], ["Sb", "4h", "1/3", "2/3", 0.2236]], "relaxed_in": "r²SCAN+rVV10", "before_relaxation": {"source": "a calculated one, made by putting other elements into a structure from the Materials Project or the Crystallography Open Database and relaxing it with the learned potential PET-OMat", "space_group": "P-62m", "cell": {"a": 8.821, "c": 6.833}, "sites": [["Sr", "3f", 0.3154, 0, 0], ["Sr", "3g", 0.6484, 0, 0.5], ["Sb", "2e", 0, 0, 0.2874], ["Sb", "4h", "1/3", "2/3", 0.2181]]}}, "values": {"formation_energy_eV_per_atom": -1.162, "energy_above_hull_meV_per_atom": 0, "cohesive_energy_eV_per_atom": 3.53, "band_gap_eV": 0.0, "states_at_fermi_level_per_eV_per_atom": 0.03, "unenhanced_sommerfeld_coefficient_mJ_per_K2_per_mol_of_atoms": 0.07, "density_g_per_cm3": 4.69, "volume_Å3_per_atom": 37.09, "magnetic_order": "none", "formation_energy_with_spin_orbit_eV_per_atom": -1.163, "band_gap_with_spin_orbit_eV": 0.0, "states_at_fermi_level_with_spin_orbit_per_eV_per_atom": 0.05, "dimensions_of_bonding": 3, "is_polar": false, "nearest_neighbours_Å": {"Sb–Sb": 2.89, "Sr–Sb": 3.35}, "neighbours": {"Sr1": "6 Sb (4 at 3.35 and 2 at 3.37 Å)", "Sr2": "6 Sb (2 at 3.39 and 4 at 3.41 Å)", "Sb1": "1 Sb at 2.89 Å and 6 Sr (3 at 3.37 and 3 at 3.39 Å)", "Sb2": "1 Sb at 2.95 Å and 6 Sr (3 at 3.35 and 3 at 3.41 Å)"}, "lowest_mixture_of_other_formulas": [{"formula": "Sr11Sb10", "space_group": "Immm", "share_of_atoms": 0.808, "formation_energy_eV_per_atom": -1.2, "structure_is_by_analogy": true}, {"formula": "Sr2Sb3", "space_group": "P2_1/c", "share_of_atoms": 0.192, "formation_energy_eV_per_atom": -0.97, "structure_is_from": "the Materials Project"}], "energy_above_that_mixture_meV_per_atom": -7}, "notes_on_the_results": {"notes": ["The states at the Fermi level are averaged over about 0.1 eV. Its bands overlap so little that this average may be what gives it most of them, so they and the Sommerfeld coefficient are only rough.", "The formation energy is relative to fcc Sr (ferromagnetic in r²SCAN+rVV10, unlike the real metal; the moments lower it by about 8 meV per atom) and rhombohedral Sb.", "The relaxed crystal is itself among the listed phases, one built by analogy with a form of SrAs.", "No moments survive from a start with parallel spins.", "Any gap is under 0.05 eV, as the valence and conduction bands touch or nearly do. They are at most 0.04 eV apart.", "With spin–orbit coupling it has no gap, as the valence and conduction bands overlap by at least 0.14 eV.", "Its bands, in r²SCAN+rVV10, touch or overlap only slightly, and that functional can close a real gap."]}, "run_times": {"relaxation_and_ground_state": ["The learned potential PET-MAD, first guess at the structure, which DFT may not use (12 atoms): 17 s on 4 vCPUs (AMD EPYC).", "r²SCAN+rVV10 single point, 3 runs (12 atoms): from 17 s (96 k-points, light settings) to 27 s (36 k-points, spin-polarised) on 4 vCPUs (AMD EPYC), summing to 67 s.", "r²SCAN+rVV10 relaxation, 2 runs (12 atoms): 22 s (150 k-points, 6 steps) and 30 s (288 k-points, 5 steps) on 16 vCPUs (AMD EPYC).", "r²SCAN+rVV10 single point with band energies, 2 runs (12 atoms, 150 k-points): 21 s (bands at 68 k-points) and 29 s (bands at 171 k-points) on 16 vCPUs (AMD EPYC).", "r²SCAN+rVV10 single point with band energies (12 atoms, 150 k-points, bands at 6 k-points): 27 s on 4 vCPUs (AMD EPYC).", "r²SCAN+rVV10 single point with density of states (12 atoms, 80 k-points, 640-point k-mesh for the density of states): 18 s on 16 vCPUs (AMD EPYC).", "r²SCAN+rVV10+SOC single point with density of states (12 atoms, 80 k-points, 640-point k-mesh for the density of states): 64 s on 16 vCPUs (AMD EPYC).", "r²SCAN+rVV10+SOC single point with band energies (12 atoms, 80 k-points, bands at 9 k-points): 29 s on 16 vCPUs (AMD EPYC).", "Together these used 64 vCPU-minutes."]}}